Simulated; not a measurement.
{"material": "amorphous Ge₈Se₅₀Te₄₂", "nominal_atomic_percent": {"Ge": 8.0, "Se": 50.0, "Te": 42.0}, "how_its_cells_were_made": "A learned potential (a NEP) cooled 6 melts of about 100 atoms (starting temperature 1200 K) at 0.7 K/ps, under 0.3 GPa, and another, PET-MAD, annealed them. VASP, in r²SCAN+rVV10 without spin, then relaxed each glass's atoms and volume at 0 K. The melts were cooled under a load, which was chosen to bring six trial glasses near their measured densities. So fast a quench leaves more disorder than a real glass has, and the composition may really crystallise or unmix.", "cells": 5, "density": {"method": "The volume that VASP's r²SCAN+rVV10 gave after the learned potential's quench.", "known_error": "It was about 4% under the measured density in 32 chalcogenide glasses and films.", "g_per_cm3": 5.0}, "thermal_conductivity": {"method": "Calculated by the harmonic theory of Allen and Feldman, in r²SCAN+rVV10 without spin, by our plane-wave PAW DFT code. That relaxed each cell's atoms again at its volume, to 0.003 eV/Å, and found its force constants by perturbation theory, at 300 eV and Γ. They were interpolated to 4×4×4 wavevectors, with the long-ranged forces of the Born charges. Those forces are left out in cells 1, 2 and 3, where the filled and empty levels at that k-point, which may be a defect's, lie within 0.5 eV, and the levels there are smeared by 0.05 eV. A mode's diffusivity sums its couplings to the others by the heat flux, and we gave that sum's delta function a Gaussian's standard deviation of 0.3 to 0.31 meV, which is four spacings of the lower half of the modes. The modes have Bose–Einstein statistics, and the structure is frozen at every temperature. Anharmonicity, the long free paths of sound waves, any electrons' heat and a film's interfaces are left out.", "known_error": "It usually reads low, and it failed its check on changes. For about 35 chalcogenide glasses and films at room temperature, it gave a median of about 0.75 of the measured value, and 0.6 to 1.15 for eight in ten. Most bulk selenides read about 0.7, as did Ge₂Sb₂Te₅, the best-measured film, while one laboratory's films and two Te-rich glasses mostly read high. It followed the changes among bulk Ge–Ga–Se glasses, but among like tellurides it did worse than assuming none. Other temperatures are unchecked, and many such glasses soften or crystallise below 600 K.", "numerical_tests": "In tests on about ten chalcogenide cells, another k-point moved the value at 300 K by up to 4%, and the recommended 500 eV by about 1% at most. Leaving out the Born charges' forces lowered it by 2 to 6%. VASP's force constants, with our own sum, gave 7% more in one cell. Twice the atoms moved GeSe₂'s by −1 ± 3%.", "cautions": ["Some of these results are doubtful; see the notes after them."], "at_300_k_w_per_m_k": 0.135, "its_standard_error_over_the_cells": 0.002, "by_cell_at_300_k_w_per_m_k": {"1": 0.131, "2": 0.137, "3": 0.129, "4": 0.141, "5": 0.138}, "thermal_diffusivity_at_300_k_mm2_per_s": 0.111, "by_temperature_w_per_m_k": {"100 K": 0.127, "150 K": 0.132, "200 K": 0.134, "250 K": 0.135, "300 K": 0.135, "400 K": 0.136, "500 K": 0.136, "600 K": 0.136}, "notes_on_the_results": {"cautions": ["In cells 3 and 4, some interpolated modes away from Γ are imaginary, and are left out."]}}, "minimum_thermal_conductivity": {"method": "Cahill and Pohl's formula, for comparison, with the speeds of sound from Voigt's averages of VASP's r²SCAN+rVV10 elastic constants. For those a learned potential proposed how the ions follow a strain.", "known_error": "It reads high. For about 35 chalcogenides, the value at 300 K was a median 1.3 times the measured one, and 1.1 to 2.1 for eight in ten. Such cells' Young's moduli average about 14% under the measured ones, so the speeds are probably a little low.", "longitudinal_and_transverse_speeds_km_per_s": [2.14, 1.13], "at_300_k_w_per_m_k": 0.24, "at_high_temperature_w_per_m_k": 0.24}, "thermodynamics": {"method": "Our harmonic sums over the same r²SCAN+rVV10 modes of our DFT code, at constant volume.", "known_error": "They weren't checked against measurements. They leave out anharmonicity, expansion, the glass transition and the configurational entropy.", "heat_capacity_j_per_g_k": {"100 K": 0.195, "150 K": 0.221, "200 K": 0.233, "250 K": 0.24, "300 K": 0.243, "400 K": 0.247, "500 K": 0.249, "600 K": 0.25}, "vibrational_entropy_at_300_k_j_per_k_and_mole_of_atoms": 46.7, "zero_point_energy_mev_per_atom": 21.4}, "vibrations": {"method": "Our sums over the same harmonic r²SCAN+rVV10 modes and Allen–Feldman diffusivities of our DFT code, with the cells pooled. A participation ratio is 1 where all atoms share a mode's energy equally.", "known_error": "They weren't checked against measurements. In four cells of various glasses, VASP's wavenumbers agreed within about 5 cm⁻¹ (root mean square). So small a cell describes the lowest band poorly, and overstates a localised mode's participation ratio.", "columns": ["per cent of the modes", "their mean diffusivity in mm²/s", "per cent of the conductivity at 300 K", "their mean participation ratio at Γ", "per cent of the infrared intensity at Γ, by the Born charges of cells 4 and 5"], "by_wavenumber_per_cm": {"0 to 20": [3.9, 0.402, 14.6, 0.39, 0.8], "20 to 40": [11.9, 0.252, 27.8, 0.47, 3.1], "40 to 60": [13.6, 0.182, 23.0, 0.47, 6.3], "60 to 80": [13.2, 0.132, 16.0, 0.44, 8.0], "80 to 100": [11.8, 0.093, 10.1, 0.38, 10.0], "100 to 120": [7.5, 0.052, 3.6, 0.26, 10.8], "120 to 140": [5.1, 0.03, 1.4, 0.16, 7.5], "140 to 160": [4.0, 0.018, 0.7, 0.09, 6.4], "160 to 180": [5.5, 0.019, 0.9, 0.1, 9.5], "180 to 200": [6.0, 0.015, 0.8, 0.09, 7.5], "200 to 220": [5.8, 0.015, 0.8, 0.08, 5.5], "220 to 240": [3.0, 0.005, 0.1, 0.04, 2.5], "240 to 260": [2.5, 0.004, 0.1, 0.05, 8.7], "260 to 280": [3.1, 0.007, 0.2, 0.06, 6.1], "280 to 300": [2.2, 0.005, 0.1, 0.05, 4.4], "300 to 320": [0.9, 0.002, 0.0, 0.04, 2.8]}}, "notes_on_the_results": {"remarks": ["One melt gave no relaxation. The relaxation stalled."]}, "run_times": ["r²SCAN+rVV10 relaxation, perturbation theory and Allen–Feldman sums in our DFT code, 3 runs (100 atoms): 2,856 to 3,270 s each on 16 vCPUs (AMD EPYC).", "r²SCAN+rVV10 relaxation, perturbation theory with a field and Allen–Feldman sums in our DFT code, 2 runs (100 atoms): 3,171 to 3,430 s each on 16 vCPUs (AMD EPYC)."]}